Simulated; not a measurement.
{"formula": "Sr2Ga5Sn", "space_group": "Cmcm", "property": "electric field gradients and quadrupole couplings", "method": {"name": "r²SCAN", "program": "dft", "known_error": "In our tests on 74 crystals, 83 quadrupole couplings of various elements lay typically 10% from the measured ones, and within 25% four times in five, though small ones can be far off."}, "notes": ["The gradients are for atoms at rest. Vzz is the tensor's principal value of largest size. A coupling is the size of eQVzz/h, for the isotope's tabulated quadrupole moment Q (Stone, IAEA, INDC(NDS)-0833, 2021). A site's number counts its element's sites in the structure's order.", "Spin–orbit coupling is left out, which can move the gradients at and beside Sn. In our tests it moved some heavy elements' by next to nothing, and Bi's in Bi₂Se₃ by over half."], "caution": "Some of these results are doubtful; see the notes after them.", "structure": {"cell": {"a": 4.496, "b": 18.818, "c": 9.049}, "sites": [["Sr", "4a", 0, 0, 0], ["Sr", "4c", 0, 0.2081, 0.25], ["Ga", "4c", 0, 0.4219, 0.25], ["Ga", "8f", 0, 0.1782, 0.612], ["Ga", "8f", 0, 0.3535, 0.4999], ["Sn", "4c", 0, 0.5679, 0.25]], "relaxed_in": "r²SCAN", "starting_structure": "a calculated one from the Alexandria database"}, "values": {"sites": {"Sr1": {"Vzz_1e21_V_per_m2": -2.55, "asymmetry": 0.46, "isotope": "87Sr", "quadrupole_coupling_size_MHz": 18.8, "highest_NQR_line_MHz": 3.08}, "Sr2": {"Vzz_1e21_V_per_m2": 0.91, "asymmetry": 0.28, "isotope": "87Sr", "quadrupole_coupling_size_MHz": 6.73, "highest_NQR_line_MHz": 1.12}, "Ga1": {"Vzz_1e21_V_per_m2": -7.54, "asymmetry": 0.31, "Vzz_axis": "along c", "isotope": "69Ga", "quadrupole_coupling_size_MHz": 31.2, "highest_NQR_line_MHz": 15.8}, "Ga2": {"Vzz_1e21_V_per_m2": 9.56, "asymmetry": 0.63, "Vzz_axis": "at 77° to its shortest bond (to Ga)", "isotope": "69Ga", "quadrupole_coupling_size_MHz": 39.5, "highest_NQR_line_MHz": 21.0}, "Ga3": {"Vzz_1e21_V_per_m2": -2.52, "asymmetry": 0.5, "Vzz_axis": "along a", "isotope": "69Ga", "quadrupole_coupling_size_MHz": 10.4, "highest_NQR_line_MHz": 5.43}, "Sn": {"Vzz_1e21_V_per_m2": -12.1, "asymmetry": 0.28}}}, "ground_state": {"method": "r²SCAN", "program": "dft", "energy_above_hull_meV_per_atom": 62, "magnetic_order": "none"}, "notes_on_the_results": {"notes": ["By Löwdin's projections, Ga1's p orbital along the axis of Vzz holds 0.75 electrons, and the two across it 0.62 each on average; Ga2's p orbital along the axis of Vzz holds 0.58 electrons, and the two across it 0.73 each on average; Ga3's p orbital along the axis of Vzz holds 0.77 electrons, and the two across it 0.73 each on average. These counts move charge from anions to cations, so they compare only between sites with like neighbours, and to about 0.03 electron. In our tests an imbalance of under 0.2 electron followed the gradient poorly.", "At Sr1, Sr2 and Sn, a coarser mesh of k-points may change the gradient by up to a quarter, or by 0.04 × 10²¹ V/m² where it is small.", "The remaining notes are on the crystal's structure and ground state.", "The crystal's relaxation moved far from the starting structure."]}, "run_times": {"this_property": ["r²SCAN single point with electric field gradients, 2 runs (16 atoms): 28 s (270 k-points) and 42 s (600 k-points) on 16 vCPUs (Intel Xeon).", "r²SCAN single point (16 atoms, 270 k-points): 24 s on 16 vCPUs (AMD EPYC).", "Together these used 25 vCPU-minutes."]}}